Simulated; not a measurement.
{"formula": "NdZn3", "space_group": "Pnma", "property": "optical response and colour of a metal", "method": {"name": "r²SCAN", "program": "our DFT code", "known_error": "In our tests on 21 metals, its reflectance near 633 nm missed the measured one by 4 percentage points in the median, but by 19 to 28 in copper, TiN and AuAl₂, and in an earlier test by 38 in VN."}, "notes": ["The spectrum is that of independent particles, without local fields or spin–orbit coupling. The free electrons' damping isn't calculated, but taken as 0.1 eV. The transitions between bands are smeared by 0.1 eV, and their lifetimes, which would smooth peaks and dips, are left out.", "A reflectance is a flat surface's at normal incidence, and the colour is that of its mirror reflection in daylight. They and ε are means over polarisations. The film is free-standing and has that mean ε, and the sunlight is AM1.5G. The sphere is far smaller than the wavelength, and a value for a range is a mean over photon energy. The dip is the lowest clear local minimum from 390 to 750 nm, and its place is only rough.", "The 4f electrons of Nd are held in the core, so every transition from or to them is missing.", "The lowest plasmon is taken as the first energy at which ε₁ rises through zero with an ε₂ under 2, or under 5 if that zero is sharp. The strongest peak of energy loss can lie far higher. Over 8 eV ε₁ often grazes zero, so the plasmon can be many eV wide, and another zero could have counted. Its energy hasn't been tested against measurement.", "The remaining notes are on the crystal's structure and ground state.", "Nd is calculated as trivalent, with its 4f electrons held in the core, so their moment and levels are left out. Its PAW file is pslibrary's, regenerated with an added f projector that was set by agreement with VASP."], "values": {"unscreened_plasma_energy_of_free_electrons_eV": 3.28, "least_unscreened_plasma_energy_over_polarisations_eV": 3.2, "polarisation_of_plasmon_and_onset": "none, as they are those of the mean ε", "lowest_plasmon_eV": 12.77, "interband_onset_eV": null, "reflectance_percent": {"450 nm": 55, "550 nm": 54, "633 nm": 56, "650 nm": 56}, "permittivity_at_633_nm": {"ε1": -0.57, "ε2": 23}, "dip_in_reflectance": {"wavelength_nm": 490, "reflectance_percent": 52}, "interband_ε2": {"0.5 eV": 53, "0.75 eV": 48, "1 eV": 44, "1.25 eV": 33, "1.5 eV": 25, "2 eV": 22, "3 eV": 16, "5 eV": 7.0}, "plasmonic_quality_−ε1/ε2_at_633_nm": 0.02, "colour_CIELAB": {"L*": 79, "a*": 3, "b*": 0, "C*": 3}, "sunlight_absorbed_by_an_opaque_piece_percent": 41, "daylight_through_a_10_nm_film_percent": 22, "width_of_hyperbolic_range_eV": 0.0, "absorption_of_a_small_sphere_in_water_um2_per_um3": {"400 to 700 nm": 13, "700 to 1350 nm": 5.0}, "mean_interband_ε2_from_800_to_2500_nm": 40}, "structure": {"cell": {"a": 6.705, "b": 4.494, "c": 10.226}, "sites": [["Nd", "4c", 0.2203, 0.25, 0.1531], ["Zn", "4c", 0.0907, 0.25, 0.8521], ["Zn", "4c", 0.2698, 0.25, 0.4515], ["Zn", "4c", 0.4648, 0.25, 0.8898]], "relaxed_in": "r²SCAN", "starting_structure": "a calculated one from the Materials Project"}, "ground_state": {"method": "r²SCAN", "program": "our DFT code", "energy_above_hull_meV_per_atom": 9, "magnetic_order_without_4f_moments": "none"}, "notes_on_the_results": {"notes": ["The free electrons' plasma energy is 3.28 eV (3.3 along a, 3.2 along b and 3.4 along c). The mean ε₁ first rises through zero at 0.65 eV, but with an ε₂ of 52 that is too damped to count as a plasmon. The lowest zero that is sharp, or has little loss, is the plasmon at 12.77 eV.", "The mean ε₂ of the transitions between bands is already over 1 at 0.3 eV, the lowest energy that is looked at, so no onset is given. A clear window, in which it stays under 1 just above the plasmon, is looked for only where the plasmon lies under 5 eV.", "At 633 nm, by axis, ε is 0.38 + 22i along a, −2.2 + 15i along b and 0.09 + 32i along c. Depending on the polarisation, it reflects 55% along a, 52% along b and 61% along c, a contrast of 9 points.", "The absorption of a small sphere of it in water has no strong, clear peak between 0.5 and 5 eV, but rises to 72 μm² per μm³ by 5 eV. The sphere's plasmon needs ε₁ near −3.5 and a small ε₂.", "From 2.20 eV to 3.41 eV, ε₁ is negative for one polarisation and positive for another, and that is the widest of several such stretches. But to count as hyperbolic it has to be larger in size than ε₂ in both, and no such range is 0.05 eV wide. Within that stretch it comes nearest at 2.56 eV, where ε is 1.1 + 21i along a, 5.4 + 13i along b and −7.7 + 18i along c."]}, "run_times": {"this_property": ["Our DFT code, r²SCAN single point with independent-particle optics (16 atoms, 210 k-points, 109 empty bands, k·p interpolation between the k-points): 26 min on 16 vCPUs (AMD EPYC)."]}}